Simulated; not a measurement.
{"series": "Cu(111) | about 28 O atoms per nm² | another conductor", "what_changes": "that conductor, and with it the match of the lattices", "about": "These values are gathered from the members' own records, and the series may have further members that aren't given here. A pair of members is compared in the methods that have both. The methods disagree on it if two put it in opposite orders, each by more than any stated margin, and it's otherwise too close to tell if one is within that margin. Signs are counted likewise. A percentage is null where the mean size is within the margin. Agreement between methods doesn't show that they're right.", "quantities": [{"quantity": "the specific resistance at 300 K, in fΩ m²", "methods_and_checks": ["Landauer transmission at zero bias between perfect leads, by plane-wave DFT, with every method on one structure. The value is 1/G − (1/G₁ + 1/G₂)/2, where G₁ and G₂ are the ballistic conductances of the two leads alone. A join with foreign atoms is in the lowest form that was found with the conductors' faces free to rearrange, and not as a process would leave it. Leads of one conductor are aligned or twinned, so their clean join has no ordinary grain boundary and little or no resistance, whereas two conductors' has its own. Its values can differ twofold between nearly tied forms, or between repeats. This method missed its lab check. On sharp joins of 27 pairs of elemental metals, the main method differed from the resistances measured in cold, mostly sputtered multilayers by a factor of 1.8 on average, with 16 too high, and several off by over threefold. A magnet counted by a quarter of the sum of its two spins' resistances. Without the 4 pairs that mix most in those samples the mean factor was 1.6. Where two pairs' measurements differ by over 75%, it ordered them rightly 83% of the time. Through a layer of h-BN it was many orders of magnitude under the one measurement, whose transferred sheet may not have been in clean contact. We found no usable measurement for a conducting liner, a residue or a compound's join."], "members": [{"member": "Cu(111)", "note": "It has 28.6 per nm². From the bottom up, the repeat's layers of atoms around the O are 12 Cu / 12 Cu / 8 Cu + 3 O (over 1.1 Å) / 4 O / 8 Cu / 4 O / 8 Cu / 4 O / 8 Cu / 4 O / 12 Cu / 12 Cu, with 2.0, 2.1, 1.2, 1.1, 1.1, 1.1, 1.1, 1.1, 1.1, 1.4 and 2.0 Å between their mean heights. The plane there that the fewest bonds between the leads' atoms cross has 2% as many as in the lower crystal, counting a bond as fading from 2.6 to 2.91 Å. Other forms, in r²SCAN: 57.4 (0.00 J/m² higher) and 45.3 (0.01 J/m² higher).", "r²SCAN": 71.8, "PBEsol": 53.6, "LAK": 84.1}, {"member": "Mo(110)", "note": "It has 28.4 per nm². 11:14 cells of Mo:Cu, with their closest rows 4° apart and strains of up to 1.7%. From the bottom up, the repeat's layers of atoms around the O are 11 Mo / 11 Mo / 11 O / 11 O + 6 Mo (over 1.9 Å) / 14 Cu / 14 Cu, with 2.2, 1.3, 2.4, 2.5 and 2.0 Å between their mean heights. One plane there is crossed by no bond of under 3.09 Å between the leads' atoms. r²SCAN's resistance is with spin, and with moments of up to 1.2 μB at or near the join. Without spin the same structure has 5.12 fΩ m² (27% less). PBEsol kept moments too, so the value without spin needn't be the truer one. In PBEsol and LDA: some or all of the moments that the run started with faded. The largest moment between the leads is 1.2 μB in r²SCAN, 0.5 μB in PBEsol and 0.0 μB in LDA. Other forms, in r²SCAN: 5.71 (0.01 J/m² higher) and 4.54 (0.05 J/m² higher).", "r²SCAN": 6.99, "PBEsol": 4.63, "LDA": 4.42}], "agreement": {"margin": 0.02, "all methods": {"on_each_member's_sign": {"agree": 2, "disagree": 0}, "on_each_pair's_order": {"agree": 1, "disagree": 0}}, "PBEsol against r²SCAN": {"on_each_member's_sign": {"agree": 2, "disagree": 0}, "on_each_pair's_order": {"agree": 1, "disagree": 0}, "mean_difference": -10.3, "mean_absolute_difference_as_percent_of_the_mean_size": 26.1, "mean_absolute_difference_in_changes_between_members_as_percent_of_their_mean_size": 24.4}}}, {"quantity": "the least work of separation that was found, with the foreign atoms free to take either face, in J/m²", "methods_and_checks": ["Plane-wave DFT, at 0 K, with the other methods as single points. A join with foreign atoms is in the lowest form that was found with the conductors' faces free to rearrange, and not as a process would leave it. Leads of one conductor are aligned or twinned, so their clean join has no ordinary grain boundary and little or no resistance, whereas two conductors' has its own. Its values can differ twofold between nearly tied forms, or between repeats. The work of separation is the least that was found for a cut at the join, with the foreign atoms free to take any place on either face, so a fast crack may need more. The leads' atoms only relax after each such move, though that can rebuild a face. None comes from or goes to the bulk on parting, so the faces keep any vacancies of the join. Works of adhesion missed our lab check, on 12 similar pairs, nearly all with Cu. Clean cells at 0 K differed from the measurements, most of which were made hot, by 99% of their size on average (10 too high)."], "members": [{"member": "Cu(111)", "note": "It has 28.6 per nm². From the bottom up, the repeat's layers of atoms around the O are 12 Cu / 12 Cu / 8 Cu + 3 O (over 1.1 Å) / 4 O / 8 Cu / 4 O / 8 Cu / 4 O / 8 Cu / 4 O / 12 Cu / 12 Cu, with 2.0, 2.1, 1.2, 1.1, 1.1, 1.1, 1.1, 1.1, 1.1, 1.4 and 2.0 Å between their mean heights. The plane there that the fewest bonds between the leads' atoms cross has 2% as many as in the lower crystal, counting a bond as fading from 2.6 to 2.91 Å. On parting, 21 Cu of the leads moved by over 1 Å (up to 3.6), and the work includes whatever that rebuilding gains.", "r²SCAN": 1.22, "PBEsol": 1.03, "RPBE": 0.43}, {"member": "Mo(110)", "note": "It has 28.4 per nm². 11:14 cells of Mo:Cu, with their closest rows 4° apart and strains of up to 1.7%. From the bottom up, the repeat's layers of atoms around the O are 11 Mo / 11 Mo / 11 O / 11 O + 6 Mo (over 1.9 Å) / 14 Cu / 14 Cu, with 2.2, 1.3, 2.4, 2.5 and 2.0 Å between their mean heights. One plane there is crossed by no bond of under 3.09 Å between the leads' atoms. On parting, 5 Mo of the leads moved by over 1 Å (up to 2.2), and the work includes whatever that rebuilding gains. A small or negative work, as in RPBE, is unsure, since these methods have no long-range dispersion and only r²SCAN relaxed the gap. A negative one can mean that the rearranged halves lie lower, or that the faces repel at that gap in that method.", "r²SCAN": 0.57, "PBEsol": 0.54, "RPBE": -0.15}], "agreement": {"margin": 0.05, "all methods": {"on_each_member's_sign": {"agree": 1, "disagree": 1}, "on_each_pair's_order": {"agree": 1, "disagree": 0}}, "PBEsol against r²SCAN": {"on_each_member's_sign": {"agree": 2, "disagree": 0}, "on_each_pair's_order": {"agree": 1, "disagree": 0}, "mean_difference": -0.11, "mean_absolute_difference_as_percent_of_the_mean_size": 12.3, "mean_absolute_difference_in_changes_between_members_as_percent_of_their_mean_size": 24.6}, "RPBE against r²SCAN": {"on_each_member's_sign": {"agree": 1, "disagree": 1}, "on_each_pair's_order": {"agree": 1, "disagree": 0}, "mean_difference": -0.755, "mean_absolute_difference_as_percent_of_the_mean_size": 84.4, "mean_absolute_difference_in_changes_between_members_as_percent_of_their_mean_size": 10.8}}}]}